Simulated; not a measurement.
{"formula": "AuVSe2", "space_group": "P6_3/mmc", "property": "electric field gradients and quadrupole couplings", "method": {"name": "r²SCAN", "program": "dft", "known_error": "These runs use the DFT code's usual PAW data, as the ground state did."}, "notes": ["The gradients are for atoms at rest. Vzz is the tensor's principal value of largest size. A coupling is the size of eQVzz/h, for the isotope's tabulated quadrupole moment Q (Stone, IAEA, INDC(NDS)-0833, 2021).", "Spin–orbit coupling is left out, which can move the gradients at and beside Au. In our tests it moved some heavy elements' by next to nothing, and Bi's in Bi₂Se₃ by over half.", "The gradients are those of the magnetic state, whose order, uneven filling of the orbitals or slight distortion can give a site a gradient or an asymmetry that the structure's symmetry forbids. Where it makes a site's atoms differ, the largest is given. An NQR line leaves out the hyperfine field of that order, which would split it.", "The remaining notes are on the crystal's structure and ground state.", "r²SCAN can choose the wrong magnetic order, or give one to a crystal that really has none."], "caution": "Some of these results are doubtful; see the notes after them.", "values": {"sites": {"Au": {"Vzz_1e21_V_per_m2": -37.4, "asymmetry": 0.03, "Vzz_axis": "along c (towards a neighbouring Se)", "isotope": "197Au", "quadrupole_coupling_size_MHz": 494, "highest_NQR_line_MHz": 247}, "V": {"Vzz_1e21_V_per_m2": -3.27, "asymmetry": 0.96, "isotope": "51V", "quadrupole_coupling_size_MHz": 4.11, "highest_NQR_line_MHz": 0.794}, "Se": {"Vzz_1e21_V_per_m2": 11.6, "asymmetry": 0.2}}}, "structure": {"cell": {"a": 3.502, "c": 15.716}, "sites": [["Au", "2a", 0, 0, 0], ["V", "2c", "1/3", "2/3", 0.25], ["Se", "4e", 0, 0, 0.1545]], "relaxed_in": "r²SCAN", "starting_structure": "a calculated one from the Alexandria database"}, "ground_state": {"method": "r²SCAN", "program": "dft", "energy_above_hull_meV_per_atom": 69, "magnetic_order": "antiferromagnetic"}, "notes_on_the_results": {"notes": ["Among the atoms of Au, Vzz lies along 4 different directions.", "By Löwdin's projections in the DFT code, Au's d orbitals hold 9.72 electrons, and dxy + dx²−y² − (dxz + dyz)/2 − dz² is +0.21, with z along the axis of Vzz. These counts move charge from anions to cations, so they compare only between sites with like neighbours, and to about 0.03 electron. A positive imbalance makes Vzz more positive, but uneven p orbitals, which aren't counted, often outweigh it.", "The gradient at Au is less sure than the known error says. Those of linear gold(I) were 11 to 38% too small, and those of square-planar gold(III) up to 1.9 mm/s off, most of all where the measured one is near zero.", "Where the asymmetry is near 1, Vzz's sign and axis say little.", "The remaining notes are on the crystal's structure and ground state.", "A non-collinear magnetic order, of which none was calculated, is likely to be lower.", "In its magnetic order, a distortion shifts atoms by up to 0.05 Å, which is averaged out in the structure that is given.", "Without a U, the gap in r²SCAN of a compound with moments on an open d shell can be several times too narrow."]}, "run_times": {"this_property": ["r²SCAN single point with electric field gradients (32 atoms, 144 k-points, spin-polarised): 5.9 min on 16 vCPUs (Intel Xeon).", "r²SCAN single point (32 atoms, 144 k-points, spin-polarised): 3.6 min on 16 vCPUs (AMD EPYC).", "Together these used 2.5 vCPU-hours."]}}